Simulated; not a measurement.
{"formula": "Co2AlB2", "space_group": "Cmmm", "property": "Bader charges", "method": {"name": "r²SCAN, with Bader's analysis of the density", "program": "our DFT code", "known_error": "In our tests on over 100 crystals, our DFT code's and VASP's mean charges of an element differed by 0.01 e in the median, and by about 0.3 e at most, in perchlorates, where our DFT code's match a calculation with all the electrons."}, "notes": ["A Bader charge is not an oxidation state: in a salt it's usually smaller, and in an alloy it also counts how the atoms share the space.", "Our own script averages the atoms' charges, and gives any maximum of the density on a bond between two like atoms of a non-metal or metalloid to those atoms.", "Electrons between the atoms, as in an electride, count as an atom's unless the density has a maximum there.", "The remaining notes are on the crystal's structure and ground state.", "r²SCAN puts the magnetic metals Cr, Fe and Co too low in energy beside many of their compounds, so one that has been made can seem unstable, most of all where that element is among its competing phases.", "r²SCAN can give a metal moments that are too large, or that the real one lacks, and can choose the wrong order."], "values": {"mean_charges_e": {"Co": -0.39, "Al": 1.85, "B": -0.53}, "mean_basin_volumes_Å3": {"Co": 11.6, "Al": 6.0, "B": 7.5}}, "structure": {"cell": {"a": 2.952, "b": 11.223, "c": 2.669}, "sites": [["Co", "4i", 0, 0.1459, 0], ["Al", "2c", 0.5, 0, 0.5], ["B", "4j", 0, 0.2932, 0.5]], "relaxed_in": "r²SCAN", "starting_structure": "a calculated one from the Open Quantum Materials Database"}, "ground_state": {"method": "r²SCAN", "program": "our DFT code", "energy_above_hull_meV_per_atom": 69, "magnetic_order": "antiferromagnetic"}, "run_times": {"this_property": ["Our DFT code, r²SCAN single point with Bader charges (10 atoms, 972 k-points, spin-polarised): 66 s on 16 vCPUs (AMD EPYC)."]}}